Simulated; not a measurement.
{"material": "amorphous Si₄₂Se₅₈", "nominal_atomic_percent": {"Se": 58.0, "Si": 42.0}, "how_its_cells_were_made": "A learned potential (a NEP) cooled 6 melts of about 100 atoms (starting temperature 1200 K) at 0.7 K/ps, under 0.3 GPa, and another, PET-MAD, annealed them. VASP, in r²SCAN+rVV10 without spin, then relaxed each glass's atoms and volume at 0 K. The melts were cooled under a load, which was chosen to bring six trial glasses near their measured densities. So fast a quench leaves more disorder than a real glass has, and the composition may really crystallise or unmix.", "cell": "Number 6 of 6. One cell's values scatter about the glass's.", "atoms_in_the_cell": {"Se": 58, "Si": 42}, "structure": {"method": "A learned potential's quench, last relaxed in r²SCAN+rVV10 by our DFT code.", "cubic_cell_side_angstrom": 14.281, "positions_angstrom": {"Se": [[11.29, 12.54, 7.42], [0.78, 4.88, 13.79], [8.25, 12.45, 0.19], [14.05, 10.34, 5.99], [10.13, 12.5, 11.16], [2.28, 1.5, 6.17], [5.66, 1.27, 8.27], [5.54, 9.95, 11.24], [10.1, 12.67, 4.05], [3.5, 9.2, 3.73], [10.74, 1.46, 5.78], [6.83, 1.3, 1.09], [11.83, 9.71, 3.32], [13.8, 10.77, 9.76], [1.98, 4.41, 8.36], [7.99, 3.64, 10.91], [3.65, 12.42, 1.82], [13.0, 6.11, 5.87], [3.12, 13.17, 10.01], [2.75, 11.41, 6.53], [7.59, 9.13, 7.66], [3.14, 0.24, 13.32], [11.64, 8.5, 7.62], [1.78, 10.92, 12.73], [4.08, 5.72, 5.18], [14.26, 1.39, 0.27], [13.64, 13.95, 11.32], [10.68, 1.41, 9.41], [7.9, 12.84, 8.03], [5.59, 13.63, 5.18], [11.92, 12.51, 0.31], [6.84, 10.69, 2.92], [10.94, 4.16, 3.86], [0.35, 3.2, 3.58], [4.74, 9.15, 0.27], [7.19, 6.6, 13.25], [4.15, 3.53, 2.25], [13.67, 13.66, 4.5], [6.61, 0.25, 11.68], [7.17, 3.74, 4.55], [13.72, 7.9, 12.0], [14.27, 13.64, 8.08], [1.17, 7.68, 8.14], [13.84, 6.8, 2.07], [4.71, 3.48, 12.75], [8.47, 7.05, 10.0], [10.27, 7.63, 1.03], [10.87, 5.59, 12.23], [6.42, 6.53, 2.3], [10.58, 1.11, 13.06], [9.1, 7.21, 5.02], [3.1, 6.89, 11.45], [12.71, 4.69, 9.49], [0.95, 2.6, 11.39], [5.46, 5.06, 8.66], [9.23, 4.0, 0.84], [9.01, 4.37, 7.45], [11.4, 1.59, 2.19]], "Si": [[11.58, 13.69, 5.45], [6.55, 13.89, 13.85], [10.8, 5.58, 0.2], [4.08, 10.67, 12.91], [0.16, 1.23, 9.54], [7.22, 5.1, 0.69], [4.33, 9.74, 9.26], [4.67, 10.41, 2.18], [0.93, 6.18, 11.86], [5.47, 4.88, 3.55], [0.14, 0.66, 6.25], [7.69, 5.06, 9.17], [11.49, 0.09, 11.03], [13.11, 5.08, 0.78], [4.42, 10.09, 5.64], [8.64, 5.66, 11.77], [10.16, 11.29, 5.89], [5.77, 13.42, 7.47], [11.14, 6.3, 4.51], [5.69, 3.24, 0.53], [2.03, 2.11, 8.4], [4.48, 12.78, 13.98], [12.96, 4.01, 4.97], [12.74, 2.29, 6.52], [12.22, 0.48, 0.42], [13.79, 9.3, 7.99], [4.56, 1.35, 11.88], [12.62, 2.52, 8.83], [0.6, 4.5, 10.22], [11.8, 7.56, 2.71], [5.67, 6.33, 6.74], [7.8, 5.51, 5.88], [0.83, 9.54, 11.16], [2.42, 8.48, 9.9], [7.93, 11.09, 6.57], [4.06, 11.96, 8.34], [13.28, 2.89, 1.77], [3.8, 1.09, 9.61], [5.35, 8.66, 7.34], [6.23, 11.45, 4.98], [10.08, 13.11, 13.33], [11.87, 9.75, 5.66]]}}, "density": {"method": "The volume that VASP's r²SCAN+rVV10 gave after the learned potential's quench.", "known_error": "It was about 4% under the measured density in 32 chalcogenide glasses and films.", "g_per_cm3": 3.28}, "thermal_conductivity": {"method": "Calculated by the harmonic theory of Allen and Feldman, in r²SCAN+rVV10 without spin, by our plane-wave PAW DFT code. That relaxed the cell's atoms again at its volume, to 0.003 eV/Å, and found its force constants by perturbation theory, at 300 eV and Γ. They were interpolated to 4×4×4 wavevectors, with the long-ranged forces of the Born charges. A mode's diffusivity sums its couplings to the others by the heat flux, and we gave that sum's delta function a Gaussian's standard deviation of 0.56 meV, which is four spacings of the lower half of the modes. The modes have Bose–Einstein statistics, and the structure is frozen at every temperature. Anharmonicity, the long free paths of sound waves, any electrons' heat and a film's interfaces are left out.", "known_error": "It usually reads low, and it failed its check on changes. For about 35 chalcogenide glasses and films at room temperature, it gave a median of about 0.75 of the measured value, and 0.6 to 1.15 for eight in ten. Most bulk selenides read about 0.7, as did Ge₂Sb₂Te₅, the best-measured film, while one laboratory's films and two Te-rich glasses mostly read high. It followed the changes among bulk Ge–Ga–Se glasses, but among like tellurides it did worse than assuming none. Other temperatures are unchecked, and many such glasses soften or crystallise below 600 K.", "at_300_k_w_per_m_k": 0.172, "along_x_y_and_z_at_300_k_w_per_m_k": [0.134, 0.15, 0.231], "by_temperature_w_per_m_k": {"100 K": 0.133, "150 K": 0.15, "200 K": 0.161, "250 K": 0.167, "300 K": 0.172, "400 K": 0.176, "500 K": 0.179, "600 K": 0.18}}, "dielectric_response": {"method": "Perturbation theory in r²SCAN+rVV10 by our DFT code, on one shifted k-point, with the ions' part from the harmonic modes at Γ. One soft mode can dominate that part in a cell.", "known_error": "These weren't checked against measurements, and defect levels in a quenched cell's gap can inflate them. In 99 chalcogenide cells the electronic constant was a median 6% above that of a method in VASP, and the static one 9%.", "electronic_dielectric_constant": 5.4, "static_dielectric_constant": 6.84, "mean_born_charges_e": {"Se": -1.2, "Si": 1.66}}, "run_times": ["r²SCAN+rVV10 relaxation, perturbation theory with a field and Allen–Feldman sums in our DFT code (100 atoms): 787 s on 16 vCPUs (AMD EPYC)."]}